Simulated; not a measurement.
{"formula": "La5V3O7Se6", "space_group": "Pmmn", "property": "Bader charges", "method": {"name": "r²SCAN, with Bader's analysis of the density", "program": "our DFT code", "known_error": "In our tests on over 100 crystals, our DFT code's and VASP's mean charges of an element differed by 0.01 e in the median, and by about 0.3 e at most, in perchlorates, where our DFT code's match a calculation with all the electrons."}, "notes": ["Sites are numbered by element in the order of the structure's list, and are given only where an element's atoms differ by 0.05 e or more.", "A Bader charge is not an oxidation state: in a salt it's usually smaller, and in an alloy it also counts how the atoms share the space.", "Our own script averages the atoms' charges, and gives any maximum of the density on a bond between two like atoms of a non-metal or metalloid to those atoms.", "Electrons between the atoms, as in an electride, count as an atom's unless the density has a maximum there.", "The remaining notes are on the crystal's structure and ground state.", "One compound that might be among its lowest competing phases, La₁₃V₇O₁₅Se₁₆ (space group Cmc2_1, with 102 atoms in its primitive cell), went uncalculated, so the energy above the hull may be too low.", "Without a U, r²SCAN can turn an insulating oxide or halide with moments into a metal.", "r²SCAN can give a metal moments that are too large, or that the real one lacks, and can choose the wrong order."], "caution": "The crystal's structure or ground state is in some doubt; see the notes after the results.", "structure": {"origin_choice": 2, "cell": {"a": 3.917, "b": 18.22, "c": 10.526}, "sites": [["La", "2a", 0.25, 0.25, 0.2255], ["La", "4e", 0.25, 0.0847, 0.5906], ["La", "4e", 0.25, 0.6355, 0.0192], ["V", "2b", 0.25, 0.75, 0.3124], ["V", "4e", 0.25, 0.0572, 0.2517], ["O", "2b", 0.25, 0.75, 0.8998], ["O", "4e", 0.25, 0.1274, 0.1157], ["O", "4e", 0.25, 0.5024, 0.3944], ["O", "4e", 0.25, 0.6515, 0.2927], ["Se", "2a", 0.25, 0.25, 0.5347], ["Se", "2a", 0.25, 0.25, 0.8622], ["Se", "4e", 0.25, 0.0148, 0.8553], ["Se", "4e", 0.25, 0.6318, 0.6425]], "relaxed_in": "r²SCAN", "starting_structure": "a measured one from the Crystallography Open Database"}, "values": {"mean_charges_e": {"La": 2.05, "V": 1.74, "O": -1.28, "Se": -1.09}, "charges_of_unlike_sites_e": {"La1": 2.02, "La2": 2.08, "La3": 2.04, "V1": 1.81, "V2": 1.71, "O1": -1.34, "O2": -1.31, "O3": -1.27, "O4": -1.24, "Se1": -0.99, "Se2": -1.12, "Se3": -1.12, "Se4": -1.09}, "mean_basin_volumes_Å3": {"La": 18.8, "V": 9.2, "O": 12.9, "Se": 27.3}}, "ground_state": {"method": "r²SCAN", "program": "our DFT code", "energy_above_hull_meV_per_atom": 0, "magnetic_order": "ferromagnetic", "kind_of_order_is_decided_in_this_method": false}, "notes_on_the_results": {"notes": ["The remaining notes are on the crystal's structure and ground state.", "The magnetic order is undecided, since the lowest states are too close to rank with confidence.", "The ground state's Fermi level lies about 0.1 eV above a gap of about 0.6 eV, with 2 electrons between them for every 42 atoms."]}, "run_times": {"this_property": ["Our DFT code, r²SCAN single point with Bader charges (42 atoms, 128 k-points, spin-polarised): 2.9 min on 16 vCPUs (Intel Xeon)."]}}